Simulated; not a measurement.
{"defect": "a vacancy of O", "passivant": "S", "place": "0.1 Å into the amorphous Al₂O₃ from interface 1, amorphous ZrO₂ under amorphous Al₂O₃", "stack": "amorphous ZrO₂ on amorphous Al₂O₃", "series": ["the passivants of one O vacancy (at O247, a vacancy of O) in a stack of amorphous ZrO₂ on amorphous Al₂O₃, by the passivant"], "model": "The clean cell has 250 atoms and is 11.0 × 11.0 Å in the plane. It repeats 12 Å of amorphous ZrO₂ and 11 Å of amorphous Al₂O₃, with no vacuum. The periodic stack has 12 Å of amorphous ZrO₂ and 11 Å of amorphous Al₂O₃, with two abrupt interfaces and no hydrogen. Both glasses were melted and quenched together, with walls to keep their cations from mixing, on the learned potential NEP89, and then annealed on the learned potential PET-MAD, while a restraint kept the layers from polarising along the normal. This one was chosen from 8 that r²SCAN relaxed, by their energies, gaps, built-in fields and odd coordinations. It was made with Hf, of which Zr then replaced all. r²SCAN aged it by keeping whichever of 294 local disturbances lowered it, and relaxed its atoms and its period at a fixed area. The glass rearranged a little on that replacement, with atoms moving by up to 1.3 Å. It is one model of many possible local structures.", "method": "Plane-wave PAW DFT in our DFT code, with waves that fade out about a cutoff of 510 eV and end at 561, the one k-point (¼, ¼, ¼) and 0.01 eV of Gaussian smearing. The meta-GGA r²SCAN and the screened hybrid HSE06 each relaxed all the atoms, at a fixed lattice. The learned potential PET-MAD, which knows no charge, relaxed 50 starts of the bare defect and 46 with the passivant, and proposed their forms. Rough neutral single points, and then the relaxed states' orbitals, suggested which charges could be stable with the Fermi level between about -0.2 and 5.4 eV on HSE06's scale below. No charge past ±4 was tried, nor past ±2 in a cell that differs from the clean one only by an O atom or an added H. This case is an exception, as its search went on to +6. r²SCAN relaxed the likeliest forms, and any that were built by rule, with the charge +2, +1, 0 or −1 when bare and +6, +5, +4, +3, +2, +1 or 0 with the passivant. In each charge that the bare defect or the passivated one held, it also relaxed any new form among the lowest two that another learned potential found from those forms and 32 or more distortions. For the bare and the passivated defect that search had two rounds, whose starts and forms are counted together, repeats included. The second had more and other distortions, and handed up to twice as many forms to r²SCAN. In the end, in the model of the images, one Gaussian and its dipole were replaced, unless that gave a lower energy, by three Gaussian charges of either sign, at the defect's centre and 4 Å above and below it, which add up to its own and are fitted to the far atoms' potential. The forms were then ranked again. HSE06 relaxed the lowest of them, and further starts. Each charge's lowest state was then solved again with a free spin and a search for lower electronic states. A charge counts only if it stays at the defect, and its periodic images are removed by this study's own solution of Komsa and Pasquarello's model for layered dielectrics. The single points are only of the charges that HSE06 holds. So small a cell can't show a shallow level. A layer's band edges are calculated apart, in the same functional on a k-mesh, and lined up by the potential at its inner atoms. They are the bulk material's, and lack a thin layer's confinement, though a monolayer's are those of the lone sheet. A crystal's have r²SCAN's shift from spin–orbit coupling, which nothing else has, and a glass's lie in the tails of its bands. No energy has vibrations or temperature.", "known_errors": "Against 10 measured activation energies of H₂'s reaction with dangling bonds and of the H's loss, with zero-point terms, HSE06 was 0.35 eV off on average (16% of their size). That missed our marks, but beat predicting no change between like cases. The others' mean misses were: HISS 0.36 eV (17%), r²SCAN 0.39 eV (18%). At the Si and Ge of a channel, its barriers counted from H₂ in the gas were on average 0.33 eV too low (21%), and its energies to free an H atom 0.48 eV too high (18%). Some of the measured barriers count from H₂ dissolved in the oxide, which could move that first error by 0.1 eV (6%) either way. Those are all in Si, SiGe, SiC or SiO₂, and no other material's, passivant's or step's energy was checked. r²SCAN's anharmonic X–H stretches were on average 2.6% from 12 measured ones, some of them on free surfaces. That failed our check, as it did no better between like cases than predicting no change. Against 10 measured levels of dangling bonds at Si and SiC under SiO₂, HSE06 was 0.58 eV off on average (28% of the gap). That failed our check, as it did no better between like cases than predicting no change. On Si its +1/0 levels were on average 0.31 eV too low (28%), and its 0/−1 levels 0.13 eV too high (12%). On SiC those of a C adatom over a second-layer C, which may not be the measured centre, were 2.01 eV too high (62%). Against 46 measured levels of main-group defects in bulk crystals, placed in the middle of such stacks' channels, HSE06 gave a value for 43, and was 0.13 eV off on average (7% of the gap). That missed our marks, but beat predicting no change between like cases. Against 24 measured levels of transition metals placed likewise, HSE06 was 0.18 eV off on average (13% of the gap). That passed our check. Against 9 measured levels in insulators, which are less surely assigned, HSE06 gave a value for 7, and was 0.54 eV off on average (8% of the insulator's calculated gap), mostly too low. That missed our marks, but beat predicting no change between like cases. Against 36 measured valence offsets at insulators, HSE06 was 0.73 eV off on average (36% of their size), mostly too low. That missed our marks, but beat predicting no change between like cases. HSE06's isotropic hyperfine couplings were a median of 22% from 9 measured ones. That missed our marks, but beat predicting no change between like cases. A 4×4 k-mesh moved r²SCAN's formation energies of seven defects by up to 0.03 eV (about 1%) in a stack on Si that is 12 Å wide, and a Si vacancy's by 0.18 eV (about 5%) in one of 11 Å. The search for forms had one round unless the method says two, and it can miss a lower one, above all in a glass. After one round, a harder search put some charge over 0.1 eV lower in r²SCAN in 18 of 70 random defects, by 0.55 eV on average (19% of those formation energies) and up to 1.3. After two, a third round did so in 8 of 50 others, by 0.47 eV on average (23% of those formation energies) and up to 1.0. A state with fewer than two unpaired electrons had our DFT code's light search for lower electronic states, and its standard one lowered none of 180 such states. In 139 defects, VASP's r²SCAN levels on the same structures differed by 0.02 eV on average (0.8% of the first layer's HSE06 gap). In 73 cases drawn at random, a wider search from another seed found a passivated form over 0.1 eV lower in r²SCAN for 21, by up to 3.44 eV (74% of its binding energy). In 69 cases, VASP's r²SCAN binding energy on the same structures differed by 0.03 eV on average (0.5%).", "notes": ["In HSE06's charge +6 the passivant has left the vacancy's neighbours, and bonds only to O82, O88 and O41. The vacancy has itself moved or spread, so that charge's energies and levels include a rearrangement, which the bare defect's may lack. ", "In HSE06's charge +5 the passivated vacancy has moved or spread, by the test that the bare one has. Such a charge's energies and levels include that rearrangement.", "Bare: In HSE06 these atoms have left their sites in the clean stack, by up to 2.5 Å: in charge +2, Al134. The energies and levels of such a charge include that rearrangement.", "Bare: No vacancy was annealed. An ionic glass can close up around an ionised one, so charge +2 may reach lower forms, which would raise its levels. In two bulk cells of amorphous IGZO, anneals gained 0.5 to 0.9 eV, though much of that may have been the glass's own ageing.", "Bare: A level within about 1 eV of an edge of amorphous Al₂O₃ may be that of a carrier which the glass traps by itself, beside the defect.", "Bare: At a level outside the gap of amorphous ZrO₂, one of the two charges would in time give its carrier to those bands. It stays at the defect here, since this thin cell's gap is wider or its own atoms hold it.", "With the passivant: In HSE06 these atoms have left their sites in the clean stack, by up to 2.2 Å: in charge +6, O41, O88 and Al131; in charge +5 and +4, S251, O88 and Al131; in charge +3, S251, Al131 and Al134. The energies and levels of such a charge include that rearrangement.", "With the passivant: In charge +4, +3 and 0 the atoms ended in different forms in HSE06 and r²SCAN, so part of their difference is one of structure.", "With the passivant: In HSE06's charge +3 the stack has rebonded well beyond the defect, and an atom over 5 Å away has moved by over 1 Å. Its energy and levels include that rearrangement.", "With the passivant: In HSE06 the far atoms' potential fits the model of charge +6 poorly, so its correction is less sure.", "Bare: In HSE06's charge +2 the atoms that have moved or rebonded reach nearly or right across the cell, so that form may need its own periodic images."], "conventions": "Edges, levels and orbitals count from each functional's own valence edge of amorphous ZrO₂, where that layer comes nearest to the bare defect. A built-in field makes that edge vary with depth, which moves any energy that changes the charge. A binding energy is what it takes to remove the passivant, and a reaction energy is negative where passivation gives energy off. A solid element has its r²SCAN structure, a dense k-mesh, and no spin unless it's Cr, Mn, Fe, Co or Ni. An energy at an edge or at mid-gap has the Fermi level there in amorphous ZrO₂, and each defect in its lowest held charge. Atoms keep their numbers in the clean stack, added ones follow those, and z runs across the layers. Each near atom is at its periodic image nearest the defect, so a bond may cross the cell's edge. An IAO charge is an atom's charge in our DFT code's intrinsic atomic orbitals.", "band_edges_eV": {"HSE06": {"amorphous ZrO₂": {"valence": 0.0, "conduction": 5.06}, "amorphous Al₂O₃": {"valence": -0.05, "conduction": 5.39}}, "HISS": {"amorphous ZrO₂": {"valence": 0.0, "conduction": 5.85}, "amorphous Al₂O₃": {"valence": -0.12, "conduction": 6.39}}, "TASK": {"amorphous ZrO₂": {"valence": 0.0, "conduction": 4.67}, "amorphous Al₂O₃": {"valence": 0.03, "conduction": 6.14}}, "r²SCAN": {"amorphous ZrO₂": {"valence": 0.0, "conduction": 3.99}, "amorphous Al₂O₃": {"valence": 0.04, "conduction": 4.41}}}, "binding_energy_eV": {"against a free S atom": {"with both in charge +2": {"HSE06": 1.36, "HISS": 1.26, "r²SCAN": 1.57}, "with both in charge +1": {"HSE06": 3.46, "HISS": 3.56, "r²SCAN": 3.73}, "with both in charge 0": {"HSE06": 5.06, "HISS": 5.29, "r²SCAN": 5.3}, "at the valence edge": {"HSE06": 8.75, "HISS": 11.06, "r²SCAN": 5.25}, "at mid-gap": {"HSE06": 2.05, "HISS": 1.77, "r²SCAN": 2.79}, "at the conduction edge": {"HSE06": 4.68, "HISS": 4.74, "r²SCAN": 5.3}}}, "reaction_energy_at_mid-gap_eV": {"exchanging atoms with orthorhombic S₈": {"HSE06": 0.79, "HISS": 0.92, "r²SCAN": 0.16}, "from H₂S, giving off H₂": {"HSE06": 1.22, "HISS": 1.42, "r²SCAN": 0.44}}, "effect on the gap of amorphous ZrO₂": {"bare, it has a deep level in the gap; with the passivant, it has a deep level in the gap, but in charge +6 the passivant has left the vacancy, though the search didn't reach charge +8, which may be lower": ["HSE06", "HISS", "TASK", "r²SCAN"]}, "lowest_held_charges_as_the_Fermi_level_rises_through_that_gap": {"bare": {"HSE06": ["+2", "0", "−1"], "HISS": ["+2", "0", "−1"], "TASK": ["+2", "0", "−1"], "r²SCAN": ["+2", "0"]}, "passivated": {"HSE06": ["+6", "+2", "0"], "HISS": ["+6", "+2", "0"], "TASK": ["+6", "+2", "0"], "r²SCAN": ["+6", "+2", "0"]}}, "charge_transition_levels_eV": {"bare": {"+2/+1, which are never the lowest together in HSE06": {"HSE06": 4.67, "HISS": 5.29, "TASK": 4.35, "r²SCAN": 3.88}, "+2/0": {"HSE06": 4.04, "HISS": 4.69, "TASK": 3.6, "r²SCAN": 3.25}, "+1/0, which are never the lowest together in HSE06": {"HSE06": 3.41, "HISS": 4.09, "TASK": 2.85, "r²SCAN": 2.63}, "0/−1": {"HSE06": 4.68, "HISS": 5.3, "TASK": 4.35}, "−1/−2": {"HSE06": 5.25, "HISS": 5.97, "TASK": 4.98}}, "passivated": {"+6/+2": {"HSE06": 1.85, "HISS": 2.45, "TASK": 0.89, "r²SCAN": 0.92}, "+4/+3, which are never the lowest together in HSE06": {"HSE06": 2.34, "HISS": 2.95, "TASK": 1.58, "r²SCAN": 1.23}, "+3/+2, which are never the lowest together in HSE06": {"HSE06": 1.2, "HISS": 1.9, "TASK": -0.51, "r²SCAN": 0.26}, "+2/+1, which are never the lowest together in HSE06": {"HSE06": 2.56, "HISS": 2.99, "TASK": 2.21, "r²SCAN": 1.71}, "+2/0": {"HSE06": 2.18, "HISS": 2.67, "TASK": 1.53, "r²SCAN": 1.39}, "+1/0, which are never the lowest together in HSE06": {"HISS": 2.35, "TASK": 0.84, "r²SCAN": 1.06}}}, "agreement_of_the_functionals": {"spread_of_the_binding_energy_at_mid-gap": "1.02 eV, or 50% of HSE06's binding energy", "all_give_the_reaction_with_the_elements_one_sign": true}, "bare_at_mid-gap_in_HSE06": [{"charge": "+2", "net_spin_moment_mu_B": 0, "atoms": [{"atom": "Al131", "bonds_angstrom": {"O228": 1.737, "O244": 1.74, "O88": 1.769, "O82": 1.774}, "bond_angles_degrees": [88.9, 94.2, 108.4, 115.3, 118.6, 125.0], "iao_charge": 1.32, "iao_charge_in_the_clean_stack": 1.28}, {"atom": "Al134", "bonds_angstrom": {"O118": 1.827, "O48": 1.829, "O238": 1.852, "O88": 1.891, "O82": 1.908}, "iao_charge": 1.25, "iao_charge_in_the_clean_stack": 1.27}, {"atom": "Zr2", "bonds_angstrom": {"O221": 1.956, "O48": 2.006, "O210": 2.011, "O226": 2.035, "O50": 2.2, "O82": 2.766}, "iao_charge": 1.58, "iao_charge_in_the_clean_stack": 1.62}, {"atom": "Zr12", "bonds_angstrom": {"O53": 2.009, "O104": 2.041, "O93": 2.092, "O64": 2.102, "O210": 2.168, "O54": 2.186}, "iao_charge": 1.55, "iao_charge_in_the_clean_stack": 1.6}, {"atom": "O48", "bonds_angstrom": {"Al134": 1.829, "Zr2": 2.006, "Zr24": 2.143}, "bond_angles_degrees": [102.6, 120.1, 129.2], "iao_charge": -0.82, "iao_charge_in_the_clean_stack": -0.79}, {"atom": "Zr22", "bonds_angstrom": {"O41": 1.941, "O64": 2.0, "O117": 2.012, "O244": 2.03, "O94": 2.404}, "iao_charge": 1.65, "iao_charge_in_the_clean_stack": 1.67}, {"atom": "O82", "bonds_angstrom": {"Al131": 1.774, "Al134": 1.908, "Zr8": 2.167, "Zr2": 2.766}, "bond_angles_degrees": [88.7, 90.6, 91.4, 118.2, 129.1, 133.0], "iao_charge": -0.89, "iao_charge_in_the_clean_stack": -0.86}, {"atom": "O86", "bonds_angstrom": {"Zr25": 2.157, "Zr38": 2.183, "Zr37": 2.348, "Zr3": 2.373}, "bond_angles_degrees": [88.4, 90.3, 91.6, 93.1, 112.4, 156.0], "iao_charge": -0.83, "iao_charge_in_the_clean_stack": -0.86}], "distances_across_the_defect_angstrom": {"Al131–Al134": 2.62, "Al134–Zr2": 3.32, "Al131–Zr2": 4.18}, "new_bonds_angstrom": {"Zr2–O82": 2.77, "Zr15–O245": 2.6, "Zr22–O94": 2.4, "O48–Al134": 1.83, "O82–Al134": 1.91, "O88–Al134": 1.89, "O115–Al168": 1.83, "O118–Al134": 1.83, "Al131–O244": 1.74, "Al162–O191": 1.98}, "broken_bonds_angstrom": {"Zr12–O48": 3.65, "Zr22–O82": 3.73, "O86–Al161": 2.62, "O88–Al124": 2.36, "Al134–O191": 4.6, "Al134–O232": 3.61, "Al134–O242": 3.84, "Al168–O244": 2.95}, "largest_move_of_a_host_atom_angstrom": {"within 5 Å": 2.45, "beyond": 0.78}, "included_correction_for_periodic_images_eV": 0.21}], "passivated_in_HSE06": [{"charge": "+6", "net_spin_moment_mu_B": 0, "atoms": [{"atom": "S251", "bonds_angstrom": {"O82": 1.511, "O88": 1.512, "O41": 1.553, "Zr2": 3.186}, "bond_angles_degrees": [100.4, 102.4, 104.8, 109.2, 116.3, 122.7], "iao_charge": 1.73}, {"atom": "Zr4", "bonds_angstrom": {"O77": 1.988, "O250": 2.052, "O246": 2.076, "O114": 2.141, "O54": 2.166, "O53": 2.199}, "iao_charge": 1.6, "iao_charge_in_the_clean_stack": 1.61}, {"atom": "O41", "bonds_angstrom": {"S251": 1.553, "Zr22": 2.274, "Zr8": 2.299}, "bond_angles_degrees": [103.6, 107.1, 111.7], "iao_charge": -0.82, "iao_charge_in_the_clean_stack": -0.75}, {"atom": "Zr8", "bonds_angstrom": {"O213": 1.985, "O77": 2.013, "O226": 2.074, "O90": 2.095, "O103": 2.103, "O41": 2.299}, "iao_charge": 1.58, "iao_charge_in_the_clean_stack": 1.59}, {"atom": "O82", "bonds_angstrom": {"S251": 1.511, "Al131": 1.974, "Zr22": 2.59}, "bond_angles_degrees": [93.9, 94.9, 119.9], "iao_charge": -0.8, "iao_charge_in_the_clean_stack": -0.86}, {"atom": "Zr13", "bonds_angstrom": {"O216": 2.019, "O118": 2.03, "O83": 2.072, "O74": 2.122, "O44": 2.162, "O66": 2.309}, "iao_charge": 1.66, "iao_charge_in_the_clean_stack": 1.67}, {"atom": "O88", "bonds_angstrom": {"S251": 1.512, "Al134": 1.837}, "bond_angles_degrees": [134.7], "iao_charge": -0.82, "iao_charge_in_the_clean_stack": -0.86}, {"atom": "Zr17", "bonds_angstrom": {"O201": 2.022, "O197": 2.03, "O210": 2.099, "O85": 2.135, "O50": 2.156, "O81": 2.392}, "iao_charge": 1.7, "iao_charge_in_the_clean_stack": 1.7}], "new_bonds_angstrom": {"Zr2–S251": 3.19, "Zr8–O90": 2.1, "Zr9–O237": 2.35, "Zr22–O53": 2.07, "Zr40–O111": 2.34, "O41–S251": 1.55, "O71–Al121": 2.27, "O78–Al131": 1.77, "O82–S251": 1.51, "O88–Al134": 1.84, "O88–S251": 1.51, "O95–Al124": 1.95, "O115–Al168": 1.8, "Al131–O220": 1.86, "Al131–O244": 1.78, "Al140–O191": 1.81, "Al162–O191": 1.96}, "broken_bonds_angstrom": {"Zr4–O41": 4.05, "Zr8–O82": 4.05, "Zr13–O88": 3.29, "Zr17–O93": 3.27, "Zr27–O53": 2.86, "Zr28–O90": 2.87, "Zr38–O46": 3.0, "Zr40–O50": 3.07, "O78–Al140": 3.09, "O86–Al161": 2.75, "O88–Al124": 3.41, "O88–Al131": 3.03, "Al132–O220": 2.54, "Al134–O191": 3.15, "Al141–O200": 2.37, "Al147–O183": 2.87, "Al168–O244": 2.97}, "largest_move_of_a_host_atom_angstrom": {"within 5 Å": 2.2, "beyond": 0.93}, "included_correction_for_periodic_images_eV": 2.23}, {"charge": "+5", "net_spin_moment_mu_B": 1, "atoms": [{"atom": "S251", "bonds_angstrom": {"O82": 1.497, "O88": 1.514, "Zr2": 2.888}, "bond_angles_degrees": [111.8, 113.8, 129.9], "iao_charge": 1.3}, {"atom": "Zr4", "bonds_angstrom": {"O77": 1.984, "O250": 2.081, "O246": 2.084, "O114": 2.151, "O54": 2.153, "O53": 2.242}, "iao_charge": 1.62, "iao_charge_in_the_clean_stack": 1.61}, {"atom": "O41", "bonds_angstrom": {"Zr22": 1.946, "Zr8": 2.001}, "bond_angles_degrees": [123.7], "iao_charge": -0.76, "iao_charge_in_the_clean_stack": -0.75}, {"atom": "Zr8", "bonds_angstrom": {"O213": 1.996, "O41": 2.001, "O77": 2.026, "O226": 2.118, "O103": 2.122, "O90": 2.412}, "iao_charge": 1.56, "iao_charge_in_the_clean_stack": 1.59}, {"atom": "O82", "bonds_angstrom": {"S251": 1.497, "Al131": 2.033, "Zr22": 2.606}, "bond_angles_degrees": [93.3, 111.3, 121.1], "iao_charge": -0.73, "iao_charge_in_the_clean_stack": -0.86}, {"atom": "Zr13", "bonds_angstrom": {"O216": 2.031, "O118": 2.033, "O83": 2.05, "O74": 2.13, "O44": 2.165, "O66": 2.29}, "iao_charge": 1.66, "iao_charge_in_the_clean_stack": 1.67}, {"atom": "O88", "bonds_angstrom": {"S251": 1.514, "Al134": 1.834}, "bond_angles_degrees": [126.2], "iao_charge": -0.77, "iao_charge_in_the_clean_stack": -0.86}, {"atom": "Zr17", "bonds_angstrom": {"O197": 2.028, "O201": 2.046, "O210": 2.105, "O85": 2.129, "O50": 2.143, "O81": 2.407}, "iao_charge": 1.7, "iao_charge_in_the_clean_stack": 1.7}], "new_bonds_angstrom": {"Zr2–S251": 2.89, "Zr8–O90": 2.41, "Zr22–O53": 2.26, "Zr40–O111": 2.44, "O78–Al131": 1.76, "O82–S251": 1.5, "O88–Al134": 1.83, "O88–S251": 1.51, "O95–Al124": 1.96, "O96–Al168": 2.28, "O115–Al168": 1.81, "Al131–O220": 1.85, "Al131–O244": 1.77, "Al140–O191": 1.81, "Al162–O191": 1.97}, "broken_bonds_angstrom": {"Zr4–O41": 3.36, "Zr8–O82": 3.75, "Zr13–O88": 3.38, "Zr17–O93": 3.01, "Zr28–O90": 2.92, "Zr38–O46": 2.86, "Zr40–O50": 3.06, "O78–Al140": 3.11, "O86–Al161": 2.71, "O88–Al124": 3.41, "O88–Al131": 3.16, "Al132–O220": 2.55, "Al134–O191": 3.15, "Al141–O200": 2.4, "Al147–O183": 2.88, "Al168–O244": 2.96}, "largest_move_of_a_host_atom_angstrom": {"within 5 Å": 2.24, "beyond": 0.95}, "hirshfeld_spins": {"S251": 0.5, "O88": 0.14, "O82": 0.13}, "hyperfine_couplings_MHz": [{"atom": "S251", "isotope": "S-33", "isotropic": 41.2, "principal_values": [-28.5, -22.7, 174.8]}, {"atom": "O88", "isotope": "O-17", "isotropic": -15.4, "principal_values": [-67.7, 9.7, 12.0]}, {"atom": "O82", "isotope": "O-17", "isotropic": -13.5, "principal_values": [-61.9, 9.7, 11.6]}, {"atom": "O41", "isotope": "O-17", "isotropic": -13.4, "principal_values": [-32.0, -4.2, -4.1]}], "localised_orbitals": [{"eV": -0.2, "spin": "up", "filling": 1.0, "share_on_the_near_atoms": 0.92, "largest_shares": {"S251": 0.42, "O88": 0.13, "O82": 0.12, "O41": 0.09}}, {"eV": 2.13, "spin": "down", "filling": 0.0, "share_on_the_near_atoms": 0.95, "largest_shares": {"S251": 0.49, "O88": 0.13, "O82": 0.12}}], "included_correction_for_periodic_images_eV": 1.53}, {"charge": "+4", "net_spin_moment_mu_B": 0, "atoms": [{"atom": "S251", "bonds_angstrom": {"O88": 1.571, "O82": 1.577, "Zr8": 2.828, "Zr2": 2.847}, "bond_angles_degrees": [85.3, 103.3, 103.9, 119.5, 121.5, 121.8], "iao_charge": 0.91}, {"atom": "Zr8", "bonds_angstrom": {"O213": 1.966, "O77": 2.064, "O226": 2.121, "O103": 2.129, "O41": 2.146, "O90": 2.36, "S251": 2.828}, "iao_charge": 1.51, "iao_charge_in_the_clean_stack": 1.59}, {"atom": "O82", "bonds_angstrom": {"S251": 1.577, "Al131": 1.961, "Zr22": 2.364}, "bond_angles_degrees": [99.4, 115.2, 120.2], "iao_charge": -0.78, "iao_charge_in_the_clean_stack": -0.86}, {"atom": "Zr13", "bonds_angstrom": {"O118": 2.03, "O83": 2.052, "O216": 2.053, "O74": 2.134, "O44": 2.18, "O66": 2.266}, "iao_charge": 1.66, "iao_charge_in_the_clean_stack": 1.67}, {"atom": "O88", "bonds_angstrom": {"S251": 1.571, "Al134": 1.838}, "bond_angles_degrees": [114.5], "iao_charge": -0.81, "iao_charge_in_the_clean_stack": -0.86}, {"atom": "Zr28", "bonds_angstrom": {"O222": 1.916, "O57": 2.022, "O58": 2.069, "O79": 2.086, "O89": 2.108, "O184": 2.793}, "iao_charge": 1.61, "iao_charge_in_the_clean_stack": 1.62}, {"atom": "O90", "bonds_angstrom": {"Zr40": 1.995, "Zr6": 2.146, "Zr8": 2.36}, "bond_angles_degrees": [83.6, 104.7, 167.0], "iao_charge": -0.8, "iao_charge_in_the_clean_stack": -0.81}, {"atom": "Zr38", "bonds_angstrom": {"O202": 2.001, "O214": 2.063, "O219": 2.078, "O86": 2.12, "O189": 2.232, "O120": 2.303}, "iao_charge": 1.66, "iao_charge_in_the_clean_stack": 1.65}], "new_bonds_angstrom": {"Zr2–S251": 2.85, "Zr8–O90": 2.36, "Zr8–S251": 2.83, "Zr22–O53": 2.37, "Zr40–O111": 2.46, "O78–Al131": 1.8, "O82–S251": 1.58, "O88–Al134": 1.84, "O88–S251": 1.57, "O95–Al124": 1.95, "O115–Al168": 1.8, "Al131–O220": 1.87, "Al131–O244": 1.78, "Al140–O191": 1.81, "Al162–O191": 1.94}, "broken_bonds_angstrom": {"Zr8–O82": 3.54, "Zr13–O88": 2.99, "Zr28–O90": 3.02, "Zr38–O46": 2.94, "O78–Al140": 3.01, "O86–Al161": 2.74, "O88–Al124": 3.36, "O88–Al131": 3.01, "Al132–O220": 2.68, "Al134–O191": 3.23, "Al141–O200": 2.42, "Al147–O183": 2.93, "Al168–O244": 2.81}, "largest_move_of_a_host_atom_angstrom": {"within 5 Å": 2.09, "beyond": 0.83}, "localised_orbitals": [{"eV": 0.25, "spin": "both", "filling": 1.0, "share_on_the_near_atoms": 0.92, "largest_shares": {"S251": 0.45, "O88": 0.14, "O82": 0.13}}], "included_correction_for_periodic_images_eV": 0.95}, {"charge": "+3", "net_spin_moment_mu_B": 1, "atoms": [{"atom": "S251", "bonds_angstrom": {"O82": 1.572, "Al134": 2.529, "Zr8": 2.794, "Zr2": 2.898}, "bond_angles_degrees": [82.5, 100.4, 101.2, 108.3, 124.7, 143.4], "iao_charge": 0.51}, {"atom": "Zr8", "bonds_angstrom": {"O213": 1.978, "O77": 2.009, "O41": 2.067, "O226": 2.116, "O103": 2.118, "S251": 2.794, "O90": 2.812}, "iao_charge": 1.51, "iao_charge_in_the_clean_stack": 1.59}, {"atom": "O82", "bonds_angstrom": {"S251": 1.572, "Al131": 1.978, "Zr22": 2.377}, "bond_angles_degrees": [97.1, 115.6, 117.1], "iao_charge": -0.71, "iao_charge_in_the_clean_stack": -0.86}, {"atom": "O78", "bonds_angstrom": {"Al168": 1.793, "Al165": 1.875, "Al131": 1.912}, "bond_angles_degrees": [89.5, 104.3, 147.8], "iao_charge": -0.9, "iao_charge_in_the_clean_stack": -0.89}, {"atom": "Al140", "bonds_angstrom": {"O116": 1.723, "O228": 1.778, "O63": 1.825, "O191": 1.873}, "bond_angles_degrees": [88.9, 99.4, 106.7, 111.0, 115.6, 126.3], "iao_charge": 1.37, "iao_charge_in_the_clean_stack": 1.38}, {"atom": "O86", "bonds_angstrom": {"Zr25": 2.152, "Zr38": 2.162, "Zr3": 2.286, "Zr37": 2.455}, "bond_angles_degrees": [89.1, 92.4, 92.9, 94.9, 112.8, 154.1], "iao_charge": -0.82, "iao_charge_in_the_clean_stack": -0.86}, {"atom": "Al161", "bonds_angstrom": {"O236": 1.799, "O101": 1.815, "O49": 1.837, "O173": 1.85, "O189": 1.898}, "iao_charge": 1.22, "iao_charge_in_the_clean_stack": 1.18}, {"atom": "O88", "bonds_angstrom": {"Al134": 1.764, "Zr13": 2.048, "Al131": 2.241}, "bond_angles_degrees": [95.6, 118.5, 141.9], "iao_charge": -0.81, "iao_charge_in_the_clean_stack": -0.86}], "new_bonds_angstrom": {"Zr2–S251": 2.9, "Zr8–O90": 2.81, "Zr8–S251": 2.79, "Zr40–O111": 2.65, "O63–Al165": 2.19, "O78–Al131": 1.91, "O82–S251": 1.57, "O88–Al134": 1.76, "O95–Al124": 1.81, "O115–Al168": 1.81, "Al131–O220": 1.84, "Al131–O244": 1.82, "Al132–O242": 1.92, "Al134–O228": 1.87, "Al134–S251": 2.53, "Al140–O191": 1.87, "Al162–O191": 2.05}, "broken_bonds_angstrom": {"Zr8–O82": 3.46, "O78–Al140": 2.75, "O86–Al161": 2.72, "O88–Al124": 2.96, "O95–Al155": 2.71, "Al132–O220": 3.26, "Al134–O191": 3.57, "Al134–O242": 3.7, "Al141–O200": 2.48, "Al147–O183": 2.88, "Al168–O244": 2.56}, "largest_move_of_a_host_atom_angstrom": {"within 5 Å": 2.02, "beyond": 1.22}, "hirshfeld_spins": {"S251": 0.53, "O88": 0.17, "O82": 0.12}, "hyperfine_couplings_MHz": [{"atom": "S251", "isotope": "S-33", "isotropic": 42.7, "principal_values": [-24.1, -20.9, 173.3]}, {"atom": "O88", "isotope": "O-17", "isotropic": -35.1, "principal_values": [-96.1, -4.8, -4.3]}, {"atom": "O82", "isotope": "O-17", "isotropic": -15.8, "principal_values": [-59.0, 5.0, 6.7]}, {"atom": "O221", "isotope": "O-17", "isotropic": -17.3, "principal_values": [-34.4, -8.8, -8.6]}], "localised_orbitals": [{"eV": -0.39, "spin": "down", "filling": 1.0, "share_on_the_near_atoms": 0.8, "largest_shares": {"S251": 0.36, "O82": 0.13, "O88": 0.11}}, {"eV": -0.08, "spin": "up", "filling": 1.0, "share_on_the_near_atoms": 0.86, "largest_shares": {"S251": 0.41, "O88": 0.18, "O82": 0.1, "O221": 0.09}}, {"eV": 2.15, "spin": "down", "filling": 0.0, "share_on_the_near_atoms": 0.93, "largest_shares": {"S251": 0.51, "O88": 0.15, "O82": 0.11}}], "included_correction_for_periodic_images_eV": 0.5}, {"charge": "+2", "net_spin_moment_mu_B": 0, "atoms": [{"atom": "S251", "bonds_angstrom": {"O48": 1.695, "Al134": 2.267, "Al131": 2.578}, "bond_angles_degrees": [99.2, 99.8, 134.3], "iao_charge": 0.21}, {"atom": "Zr12", "bonds_angstrom": {"O53": 1.986, "O104": 2.071, "O64": 2.111, "O93": 2.119, "O210": 2.191, "O54": 2.193}, "iao_charge": 1.57, "iao_charge_in_the_clean_stack": 1.6}, {"atom": "O48", "bonds_angstrom": {"S251": 1.695, "Zr2": 2.126, "Zr24": 2.283}, "bond_angles_degrees": [80.7, 111.8, 134.1], "iao_charge": -0.73, "iao_charge_in_the_clean_stack": -0.79}, {"atom": "Al168", "bonds_angstrom": {"O196": 1.751, "O78": 1.775, "O190": 1.778, "O115": 1.858}, "bond_angles_degrees": [85.1, 100.6, 108.6, 117.7, 118.2, 123.5], "iao_charge": 1.36, "iao_charge_in_the_clean_stack": 1.36}, {"atom": "O244", "bonds_angstrom": {"Al131": 1.827, "Al132": 1.836, "Zr22": 2.043}, "bond_angles_degrees": [99.1, 119.5, 122.5], "iao_charge": -0.84, "iao_charge_in_the_clean_stack": -0.83}], "new_bonds_angstrom": {"Zr22–O94": 2.71, "O48–S251": 1.7, "O115–Al168": 1.86, "Al131–O244": 1.83, "Al131–S251": 2.58, "Al134–S251": 2.27}, "broken_bonds_angstrom": {"Zr12–O48": 3.56, "Al168–O244": 2.69}, "largest_move_of_a_host_atom_angstrom": {"within 5 Å": 1.14, "beyond": 0.65}, "localised_orbitals": [{"eV": 0.33, "spin": "both", "filling": 1.0, "share_on_the_near_atoms": 0.92, "largest_shares": {"S251": 0.48, "O48": 0.18, "O88": 0.07}}], "included_correction_for_periodic_images_eV": 0.23}, {"charge": "+1", "net_spin_moment_mu_B": 1, "atoms": [{"atom": "S251", "bonds_angstrom": {"Al134": 2.265, "Al131": 2.389, "Zr2": 2.519}, "bond_angles_degrees": [101.5, 124.0, 129.6], "iao_charge": -0.08}, {"atom": "Zr36", "bonds_angstrom": {"O47": 2.044, "O89": 2.064, "O51": 2.07, "O184": 2.113, "O175": 2.127, "O75": 2.226}, "iao_charge": 1.61, "iao_charge_in_the_clean_stack": 1.62}, {"atom": "O237", "bonds_angstrom": {"Zr29": 2.073, "Zr14": 2.242, "Zr9": 2.295}, "bond_angles_degrees": [100.4, 104.4, 137.3], "iao_charge": -0.86, "iao_charge_in_the_clean_stack": -0.89}, {"atom": "O86", "bonds_angstrom": {"Zr25": 2.132, "Zr38": 2.164, "Zr3": 2.313, "Zr37": 2.436}, "bond_angles_degrees": [90.2, 92.2, 93.9, 94.4, 112.5, 152.8], "iao_charge": -0.82, "iao_charge_in_the_clean_stack": -0.86}, {"atom": "Al161", "bonds_angstrom": {"O236": 1.799, "O101": 1.823, "O49": 1.83, "O173": 1.834, "O189": 1.907}, "iao_charge": 1.21, "iao_charge_in_the_clean_stack": 1.18}], "new_bonds_angstrom": {"Zr2–S251": 2.52, "Zr9–O237": 2.3, "Zr22–O53": 2.31, "Al131–O244": 1.9, "Al131–S251": 2.39, "Al134–S251": 2.27}, "broken_bonds_angstrom": {"Zr36–O237": 3.11, "O86–Al161": 2.71}, "largest_move_of_a_host_atom_angstrom": {"within 5 Å": 0.75, "beyond": 0.62}, "hirshfeld_spins": {"S251": 0.64, "O116": 0.15}, "hyperfine_couplings_MHz": [{"atom": "S251", "isotope": "S-33", "isotropic": 51.8, "principal_values": [-23.2, -22.5, 201.1]}, {"atom": "O116", "isotope": "O-17", "isotropic": -48.3, "principal_values": [-104.0, -20.7, -20.3]}, {"atom": "O238", "isotope": "O-17", "isotropic": -15.2, "principal_values": [-28.4, -8.6, -8.5]}, {"atom": "O48", "isotope": "O-17", "isotropic": -7.9, "principal_values": [-15.5, -4.1, -3.9]}], "localised_orbitals": [{"eV": -0.09, "spin": "down", "filling": 1.0, "share_on_the_near_atoms": 0.71, "largest_shares": {"S251": 0.29, "O228": 0.12, "O88": 0.09, "O82": 0.07}}, {"eV": 0.08, "spin": "up", "filling": 1.0, "share_on_the_near_atoms": 0.87, "largest_shares": {"S251": 0.44, "O116": 0.2}}, {"eV": 2.52, "spin": "down", "filling": 0.0, "share_on_the_near_atoms": 0.94, "largest_shares": {"S251": 0.61, "O116": 0.14}}], "included_correction_for_periodic_images_eV": 0.07}, {"charge": "0", "net_spin_moment_mu_B": 0, "atoms": [{"atom": "S251", "bonds_angstrom": {"Al134": 2.206, "Al131": 2.287, "Zr2": 2.432}, "bond_angles_degrees": [102.0, 125.3, 132.7], "iao_charge": -0.47}], "new_bonds_angstrom": {"Zr2–S251": 2.43, "Zr22–O53": 2.31, "Al131–O244": 2.01, "Al131–S251": 2.29, "Al134–S251": 2.21}, "largest_move_of_a_host_atom_angstrom": {"within 5 Å": 0.64, "beyond": 0.28}, "localised_orbitals": [{"eV": 0.06, "spin": "both", "filling": 1.0, "share_on_the_near_atoms": 0.61, "largest_shares": {"S251": 0.21, "O221": 0.18, "O50": 0.15, "O85": 0.05}}, {"eV": 0.35, "spin": "both", "filling": 1.0, "share_on_the_near_atoms": 0.84, "largest_shares": {"S251": 0.41, "O88": 0.09, "O82": 0.09}}, {"eV": 1.23, "spin": "both", "filling": 1.0, "share_on_the_near_atoms": 0.93, "largest_shares": {"S251": 0.64}}], "included_correction_for_periodic_images_eV": 0.0, "near_atoms_angstrom": {"S251": [0.0, 0.0, 0.0], "Al134": [1.67, 0.94, 1.09], "Al131": [0.43, -2.23, 0.28], "Zr2": [-1.88, 0.92, -1.24], "O82": [-0.54, -2.54, -1.13], "O228": [0.55, -1.94, 2.04], "O238": [2.53, 1.45, -0.46], "O48": [-0.45, 2.11, -2.02], "O221": [-2.97, -0.52, -0.01], "O191": [0.74, 0.85, 2.82], "O88": [2.17, -2.12, 0.07], "O242": [1.02, 2.66, 1.1], "O116": [-1.71, -0.61, 2.52], "Al152": [-1.15, 1.08, 3.01], "Zr24": [1.13, 3.08, -0.91], "O232": [3.09, -0.2, 1.58], "O226": [-2.15, -0.38, -2.84]}}], "higher_forms_with_the_passivant": {"charge +6": {"HSE06": [{"eV_higher": 0.27, "net_spin_moment_mu_B": 0, "new_bonds_angstrom": {"Zr8–O90": 2.1, "Zr9–O237": 2.32, "Zr22–O53": 2.08, "Zr40–O111": 2.35, "O41–S251": 1.55, "O78–Al131": 1.81, "O82–S251": 1.54, "O88–S251": 1.52, "O95–Al124": 1.89, "O115–Al168": 1.79, "Al131–O220": 1.82, "Al131–O244": 1.79, "Al134–O228": 1.94, "Al140–O191": 1.81, "Al162–O191": 1.97}, "broken_bonds_angstrom": {"Zr4–O41": 3.76, "Zr8–O82": 3.9, "Zr17–O93": 3.19, "Zr27–O53": 2.87, "Zr38–O46": 2.95, "Zr40–O50": 3.06, "O78–Al140": 2.89, "O86–Al161": 2.76, "O88–Al124": 3.19, "O88–Al131": 2.46, "Al132–O220": 2.75, "Al134–O191": 2.96, "Al141–O200": 2.43, "Al147–O183": 2.88, "Al168–O244": 2.67}}], "r²SCAN": [{"eV_higher": 0.18, "net_spin_moment_mu_B": 0, "new_bonds_angstrom": {"Zr8–O90": 2.13, "Zr9–O237": 2.42, "Zr22–O53": 2.08, "Zr40–O111": 2.33, "O41–S251": 1.56, "O78–Al131": 1.82, "O82–S251": 1.55, "O88–S251": 1.53, "O95–Al124": 1.9, "O115–Al168": 1.79, "Al131–O220": 1.82, "Al131–O244": 1.79, "Al134–O228": 1.95, "Al140–O191": 1.82, "Al162–O191": 1.97}, "broken_bonds_angstrom": {"Zr4–O41": 3.77, "Zr8–O82": 3.91, "Zr17–O93": 3.14, "Zr27–O53": 2.88, "Zr40–O50": 3.02, "O78–Al140": 2.86, "O86–Al161": 2.62, "O88–Al124": 3.18, "O88–Al131": 2.44, "Al132–O220": 2.76, "Al134–O191": 2.96, "Al141–O200": 2.33, "Al147–O183": 2.82, "Al168–O244": 2.68}}]}, "charge +5": {"r²SCAN": [{"eV_higher": 0.41, "net_spin_moment_mu_B": 1, "new_bonds_angstrom": {"Zr8–O90": 2.35, "Zr8–S251": 3.12, "Zr22–O53": 2.34, "Zr40–O111": 2.48, "O78–Al131": 1.81, "O82–S251": 1.53, "O88–S251": 1.52, "O95–Al124": 1.89, "O115–Al168": 1.79, "Al131–O220": 1.82, "Al131–O244": 1.78, "Al134–O228": 1.99, "Al140–O191": 1.81, "Al162–O191": 1.99}, "broken_bonds_angstrom": {"Zr8–O82": 3.57, "O78–Al140": 2.86, "O86–Al161": 2.62, "O88–Al124": 3.19, "O88–Al131": 2.49, "Al132–O220": 2.75, "Al134–O191": 2.92, "Al141–O200": 2.44, "Al147–O183": 2.86, "Al168–O244": 2.7}}, {"eV_higher": 0.62, "net_spin_moment_mu_B": 1, "new_bonds_angstrom": {"Zr2–O88": 2.34, "Zr8–O88": 2.36, "Zr8–O90": 2.64, "Zr22–O53": 2.32, "Zr40–O111": 2.36, "O78–Al131": 1.77, "O82–S251": 1.53, "O88–S251": 1.49, "O95–Al124": 1.9, "O115–Al168": 1.79, "Al131–O220": 1.81, "Al131–O244": 1.78, "Al134–O228": 2.1, "Al134–S251": 2.63, "Al140–O191": 1.81, "Al162–O191": 1.97}, "broken_bonds_angstrom": {"Zr4–O41": 3.1, "Zr8–O82": 3.67, "Zr13–O88": 4.39, "Zr40–O50": 3.09, "O78–Al140": 2.96, "O86–Al161": 2.61, "O88–Al124": 5.29, "O88–Al131": 4.19, "Al132–O220": 2.75, "Al134–O191": 2.94, "Al141–O200": 2.38, "Al147–O183": 2.82, "Al168–O244": 2.79}}]}, "charge +4": {"r²SCAN": [{"eV_higher": 0.27, "net_spin_moment_mu_B": 0, "new_bonds_angstrom": {"Zr2–S251": 3.09, "Zr9–O237": 2.53, "Zr22–O53": 2.47, "Zr22–O103": 2.47, "O74–Al124": 1.79, "O95–Al124": 2.03, "O115–Al168": 1.83, "O119–Al146": 2.23, "Al131–O244": 1.77, "Al134–O176": 1.82, "Al134–O228": 1.77, "Al134–S251": 2.38, "Al154–O241": 2.0, "O238–S251": 1.56, "O242–S251": 1.65}, "broken_bonds_angstrom": {"O86–Al161": 2.55, "Al124–O176": 3.14, "Al124–O228": 3.02, "Al134–O238": 3.34, "Al134–O242": 3.27, "Al137–O241": 2.89, "Al168–O244": 2.85}}, {"eV_higher": 0.52, "net_spin_moment_mu_B": 0, "new_bonds_angstrom": {"Zr2–S251": 3.18, "Zr8–O90": 2.4, "Zr8–S251": 2.86, "Zr9–O237": 2.29, "Zr22–O53": 2.33, "Zr22–O103": 2.64, "Zr40–O111": 2.67, "O82–S251": 1.62, "O88–S251": 1.65, "O95–Al124": 1.98, "O115–Al168": 1.91, "Al131–O220": 1.87, "Al131–O244": 1.76, "Al134–O228": 2.14}, "broken_bonds_angstrom": {"Zr8–O82": 3.28, "Zr28–O90": 2.91, "Zr36–O237": 3.04, "O86–Al161": 2.65, "O88–Al124": 3.17, "Al147–O183": 2.59, "Al155–O220": 2.3}}, {"eV_higher": 0.63, "net_spin_moment_mu_B": 0, "new_bonds_angstrom": {"Zr22–O53": 2.31, "O88–S251": 1.66, "O95–Al124": 2.04, "O115–Al168": 1.84, "Al131–O244": 1.73, "Al134–O228": 2.06, "Al134–S251": 2.43, "O238–S251": 1.59}, "broken_bonds_angstrom": {"O86–Al161": 2.47, "O88–Al124": 3.06, "Al134–O238": 2.51, "Al168–O244": 2.8}}, {"eV_higher": 0.79, "net_spin_moment_mu_B": 0, "new_bonds_angstrom": {"O48–S251": 1.67, "O95–Al124": 2.15, "O115–Al168": 1.84, "Al131–O244": 1.77, "Al134–O228": 2.09, "Al134–S251": 2.37, "O238–S251": 1.61}, "broken_bonds_angstrom": {"Zr12–O48": 3.33, "O86–Al161": 2.45, "O88–Al124": 2.7, "Al134–O238": 2.48, "Al168–O244": 2.71}}, {"eV_higher": 1.2, "net_spin_moment_mu_B": 0, "new_bonds_angstrom": {"Zr2–O104": 2.28, "Zr12–O117": 2.49, "Zr19–O215": 2.44, "Zr22–O94": 2.51, "Zr33–O53": 2.58, "Zr40–O111": 2.54, "O48–S251": 1.58, "O115–Al168": 1.95, "O116–S251": 1.73, "Al131–O244": 1.81, "Al131–S251": 2.45, "Al134–S251": 2.33}, "broken_bonds_angstrom": {"Zr12–O48": 4.09, "Zr20–O194": 2.89, "Zr28–O184": 2.9, "O116–Al123": 2.45}}]}, "charge +3": {"HSE06": [{"eV_higher": 0.33, "net_spin_moment_mu_B": 1, "new_bonds_angstrom": {"Zr12–O117": 2.74, "Zr19–O215": 2.4, "Zr22–O94": 2.67, "Zr33–O53": 2.81, "O48–S251": 1.59, "O115–Al168": 1.87, "Al131–O244": 1.77, "Al134–S251": 2.31}, "broken_bonds_angstrom": {"Zr12–O48": 3.65, "Zr20–O194": 2.89, "Zr28–O184": 2.95, "Al168–O244": 2.5}}], "r²SCAN": [{"eV_higher": 0.22, "net_spin_moment_mu_B": 1, "new_bonds_angstrom": {"O48–S251": 1.67, "O88–Al134": 1.76, "O95–Al124": 2.23, "O115–Al168": 1.84, "Al131–O244": 1.76, "Al134–S251": 2.28, "Al162–O191": 2.0}, "broken_bonds_angstrom": {"Zr12–O48": 3.55, "O88–Al124": 2.82, "Al134–O191": 3.49, "Al134–O242": 3.32, "Al168–O244": 2.78}}, {"eV_higher": 0.31, "net_spin_moment_mu_B": 1, "new_bonds_angstrom": {"Zr2–S251": 2.84, "Zr8–O90": 2.61, "Zr8–S251": 2.83, "Zr22–O53": 2.44, "Zr40–O111": 2.55, "O63–Al165": 2.2, "O78–Al131": 1.92, "O82–S251": 1.59, "O88–Al134": 1.78, "O95–Al124": 1.87, "O115–Al168": 1.8, "Al131–O220": 1.86, "Al131–O244": 1.78, "Al134–O228": 1.89, "Al134–S251": 2.52, "Al140–O191": 1.84, "Al162–O191": 2.05}, "broken_bonds_angstrom": {"Zr8–O82": 3.5, "O78–Al140": 2.76, "O86–Al161": 2.64, "O88–Al124": 2.89, "Al132–O220": 2.82, "Al134–O191": 3.59, "Al134–O242": 3.23, "Al141–O200": 2.42, "Al147–O183": 2.85, "Al168–O244": 2.64}}, {"eV_higher": 0.4, "net_spin_moment_mu_B": 1, "new_bonds_angstrom": {"Zr2–S251": 2.82, "Zr8–O90": 2.44, "Zr8–S251": 2.84, "Zr22–O53": 2.34, "Zr40–O111": 2.51, "O82–S251": 1.6, "O88–Al134": 2.2, "O95–Al124": 1.92, "O115–Al168": 1.82, "Al131–O220": 1.84, "Al131–O244": 1.76, "Al134–O228": 1.98, "Al162–O191": 1.89}, "broken_bonds_angstrom": {"Zr8–O82": 3.4, "O86–Al161": 2.62, "O88–Al124": 2.84, "Al132–O220": 2.76, "Al134–O191": 3.16, "Al147–O183": 2.6, "Al168–O244": 2.73}}, {"eV_higher": 0.88, "net_spin_moment_mu_B": 1, "new_bonds_angstrom": {"Zr2–S251": 2.87, "Zr22–O53": 2.36, "O95–Al124": 2.15, "O115–Al168": 1.86, "Al131–O244": 1.76, "Al131–S251": 2.66, "Al134–O228": 2.11, "Al134–S251": 2.34, "O238–S251": 1.63}, "broken_bonds_angstrom": {"O86–Al161": 2.49, "O88–Al124": 2.59, "Al134–O238": 2.45, "Al168–O244": 2.64}}]}, "charge +2": {"r²SCAN": [{"eV_higher": 0.54, "net_spin_moment_mu_B": 0, "new_bonds_angstrom": {"Zr2–S251": 2.61, "Zr9–O237": 2.3, "Zr22–O53": 2.36, "O115–Al126": 2.2, "O116–S251": 1.72, "Al131–O244": 1.86, "Al131–S251": 2.45, "Al134–S251": 2.35}, "broken_bonds_angstrom": {"Zr36–O237": 3.09, "O86–Al161": 2.66, "O96–Al146": 2.42, "O116–Al123": 2.54}}, {"eV_higher": 0.59, "net_spin_moment_mu_B": 0, "new_bonds_angstrom": {"Zr2–S251": 2.6, "Zr22–O94": 2.57, "O115–Al168": 2.03, "O116–S251": 1.73, "Al131–O244": 1.87, "Al131–S251": 2.46, "Al134–S251": 2.36}, "broken_bonds_angstrom": {"O116–Al123": 2.53}}, {"eV_higher": 0.88, "net_spin_moment_mu_B": 0, "new_bonds_angstrom": {"Zr2–S251": 2.62, "Zr22–O53": 2.5, "O115–Al168": 1.86, "Al131–O244": 1.8, "Al131–S251": 2.53, "Al134–S251": 2.25, "O238–S251": 1.72}, "broken_bonds_angstrom": {"Al168–O244": 2.83}}]}, "charge +1": {"r²SCAN": [{"eV_higher": 0.05, "net_spin_moment_mu_B": 1, "new_bonds_angstrom": {"Zr2–S251": 2.52, "Zr22–O94": 2.65, "Al131–O244": 1.93, "Al131–S251": 2.33, "Al134–S251": 2.28}}, {"eV_higher": 0.8, "net_spin_moment_mu_B": 1, "new_bonds_angstrom": {"Zr2–S251": 2.57, "Zr9–O237": 2.39, "Zr22–O53": 2.4, "O95–Al124": 2.08, "O115–Al126": 2.05, "Al131–O244": 1.91, "Al131–S251": 2.38, "Al134–S251": 2.27, "Al168–O228": 1.9}, "broken_bonds_angstrom": {"Zr36–O237": 2.94, "O86–Al161": 2.61, "Al124–O228": 3.03}}]}, "charge 0": {"HSE06": [{"eV_higher": 0.03, "net_spin_moment_mu_B": 0, "new_bonds_angstrom": {"Zr2–S251": 2.47, "Zr22–O94": 2.34, "Zr24–S251": 2.75, "Al131–O244": 1.96, "Al131–S251": 2.41, "Al134–S251": 2.26}, "broken_bonds_angstrom": {"Zr24–O94": 2.97}}], "r²SCAN": [{"eV_higher": 0.04, "net_spin_moment_mu_B": 0, "new_bonds_angstrom": {"Zr2–S251": 2.43, "Zr22–O53": 2.33, "Al131–O244": 2.01, "Al131–S251": 2.29, "Al134–S251": 2.21}, "broken_bonds_angstrom": {"Zr7–O52": 3.03}}, {"eV_higher": 0.35, "net_spin_moment_mu_B": 0, "new_bonds_angstrom": {"Zr2–S251": 2.5, "O88–Al158": 1.95, "O115–Al126": 2.13, "O116–Al131": 1.86, "Al123–O245": 2.29, "Al128–O195": 2.16, "Al131–O221": 1.99, "Al131–S251": 2.18, "Al133–O232": 1.98, "Al134–S251": 2.25}, "broken_bonds_angstrom": {"Zr40–O50": 3.03, "O88–Al131": 4.0, "O116–Al123": 2.5, "Al124–O232": 2.89}}, {"eV_higher": 0.6, "net_spin_moment_mu_B": 0, "new_bonds_angstrom": {"Zr2–S251": 2.5, "Zr22–O94": 2.34, "Zr24–S251": 2.82, "O88–Al134": 1.79, "Al131–O244": 1.89, "Al131–S251": 2.49, "Al134–S251": 2.19, "Al162–O191": 2.06}, "broken_bonds_angstrom": {"Zr24–O94": 2.9, "O88–Al124": 2.53, "Al134–O191": 3.6, "Al134–O242": 3.56}}]}}, "run_times": ["r²SCAN relaxation in our DFT code, 20 runs (249 to 250 atoms): 46 to 981 s each on 16 vCPUs (AMD EPYC, AMD EPYC 9755, Intel Xeon).", "search of the defect's forms with the learned potential PET-MAD, 4 runs (249 to 250 atoms): 251 to 421 s each on 16 vCPUs (AMD EPYC, Intel Xeon).", "r²SCAN single point with a search for lower states in our DFT code, 4 runs (249 to 250 atoms): 138 to 379 s each on 16 vCPUs (AMD EPYC).", "r²SCAN rough single points on the proposed forms in our DFT code, 6 runs (249 to 250 atoms): 93 to 252 s each on 16 vCPUs (AMD EPYC, AMD EPYC 9755, Intel Xeon).", "relaxations with a learned potential, and not DFT, 16 runs (249 to 250 atoms): 8 to 20 s each on one shared H100.", "r²SCAN relaxation in our DFT code, 55 runs (249 to 250 atoms): 12 to 46 s each on one H100.", "r²SCAN single point with a search for lower states in our DFT code, 10 runs (249 to 250 atoms): 13 to 21 s each on one H100.", "HSE06 relaxation in our DFT code (250 atoms): 357 s on 16 vCPUs (AMD EPYC).", "HSE06 single point with a search for lower states in our DFT code (250 atoms): 613 s on 32 vCPUs (AMD EPYC).", "HSE06 relaxation in our DFT code, 16 runs (249 to 250 atoms): 16 to 56 s each on one H100.", "HSE06 single point with a search for lower states in our DFT code, 12 runs (249 to 250 atoms): 36 to 71 s each on one H100.", "HISS single point with a search for lower states in our DFT code, 6 runs (249 to 250 atoms): 638 to 3,236 s each on 32 vCPUs (AMD EPYC, Intel Xeon).", "TASK single point with a search for lower states in our DFT code, 6 runs (249 to 250 atoms): 159 to 881 s each on 16 vCPUs (AMD EPYC, Intel Xeon).", "HISS single point with a search for lower states in our DFT code, 7 runs (250 atoms): 54 to 98 s each on one H100.", "TASK single point with a search for lower states in our DFT code, 7 runs (250 atoms): 13 to 18 s each on one H100."]}